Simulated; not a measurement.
{"formula": "NaCuCo2Cl6", "space_group": "C2/c", "property": "magnetic ordering temperature, exchange couplings and magnons", "method": {"name": "r²SCAN+U+rVV10 (U = 2.3 eV on Co) fit to collinear orders' energies, with a classical Monte Carlo", "program": "The DFT code and UppASD 6.0.2", "known_error": "On oxides and fluorides with a U it was mostly too low, and came within a quarter of the measured ordering temperature for 7 of 9 in our first test but only 1 of 11 in a second, where it gave 0.1 to 2 times the measured one, and it was far too high for a ferromagnetic iodide."}, "notes": ["The couplings are from the energies of collinear orders, with the relaxed crystal held. 20 runs were made, in cells of up to 40 atoms. The k-meshes have 12 to 24 points.", "The magnons are from linear spin-wave theory without anisotropy.", "The Curie–Weiss temperature is much rougher than an ordering temperature, and can have the wrong sign where couplings compete.", "A coupling's neighbours are the number of such pairs that an atom of its first site has, on average.", "With the same couplings, quantum spins S would have mean-field and Curie–Weiss temperatures (S + 1)/S times as large as these classical ones.", "With a U the couplings and magnons may still be too strong. Classical spins order too low, which can hide that in the temperature.", "The remaining notes are on the crystal's structure and ground state.", "r²SCAN binds monovalent Cu in halides too weakly against divalent Cu and the metal, by 0.3 to 0.5 eV for each Cu atom in our tests against measurement. So it makes the real CuCl, CuBr and CuI unstable, and halides with less Cu too stable.", "In our tests on five chlorides and bromides, the gap in r²SCAN with a U was up to 1.5 eV too narrow.", "r²SCAN+U+rVV10 can choose the wrong magnetic order, or give one to a crystal that really has none."], "values": {"neel_temperature_K": 20, "mean_field_temperature_K": 41, "curie_weiss_temperature_K": -40, "model_keeps_the_order": true, "magnon_bandwidth_meV": 7.2, "fastest_magnon_speed_km_per_s": 3.5, "slowest_magnon_speed_km_per_s": 1.9, "mean_spins_with_what_they_induce_μB": {"Co": 3.0}, "chief_couplings": [{"pair": "Co–Co", "distance_Å": 3.83, "neighbours": 2, "spins": "opposed", "J_meV": -4.44}, {"pair": "Co–Co", "distance_Å": 4.82, "neighbours": 1, "spins": "parallel", "J_meV": -0.05}, {"pair": "Co–Co", "distance_Å": 5.0, "neighbours": 1, "spins": "opposed", "J_meV": -0.12}, {"pair": "Co–Co", "distance_Å": 5.57, "neighbours": 1, "spins": "opposed", "J_meV": -0.11}, {"pair": "Co–Co", "distance_Å": 6.01, "neighbours": 2, "spins": "parallel", "J_meV": 0.02}, {"pair": "Co–Co", "distance_Å": 6.55, "neighbours": 1, "spins": "parallel", "J_meV": 0.04}, {"pair": "Co–Co", "distance_Å": 6.76, "neighbours": 2, "spins": "parallel", "J_meV": 0.05}, {"pair": "Co–Co", "distance_Å": 7.14, "neighbours": 1, "spins": "opposed", "J_meV": -0.04}, {"pair": "Co–Co", "distance_Å": 7.27, "neighbours": 2, "spins": "opposed", "J_meV": -0.49}, {"pair": "Co–Co", "distance_Å": 7.75, "neighbours": 1, "spins": "opposed", "J_meV": -0.32}]}, "structure": {"cell": {"a": 12.601, "b": 11.632, "c": 6.755, "beta": 109.56}, "sites": [["Na", "4e", 0, 0.1128, 0.25], ["Cu", "4e", 0, 0.7853, 0.25], ["Co", "8f", 0.1862, 0.422, 0.224], ["Cl", "8f", 0.1227, 0.2502, 0.0698], ["Cl", "8f", 0.1226, 0.0734, 0.6565], ["Cl", "8f", 0.1253, 0.422, 0.5101]], "relaxed_in": "r²SCAN+U+rVV10 (U = 2.3 eV on Co)", "starting_structure": "a calculated one from the Alexandria database"}, "ground_state": {"method": "r²SCAN+U+rVV10", "program": "dft", "energy_above_hull_meV_per_atom": 71, "magnetic_order": "antiferromagnetic"}, "notes_on_the_results": {"notes": ["They are fitted to E = −Σ J e·e over pairs of unit vectors, so a positive J favours parallel spins. There are 11 couplings, out to 7.7 Å, which take in those of longer bonds. Of the couplings, 1 is too small to tell from none, and taken as none. The fit misses the energies by 0.02 meV per spin, where those energies span 10 meV per spin.", "All of one atom's couplings add up to: Co +10.6 meV. In such a sum each counts as positive where it favours this order. In the model, parallel spins lie 10 meV per spin above this order, with the structure held.", "In the model this order is stable against every small turn, so no spiral, canting or other order lies lower."]}, "run_times": {"this_property": ["r²SCAN+U+rVV10 single point, 20 runs (spin-polarised): from 21 s (20 atoms, 24 k-points) to 2.0 min (40 atoms, 12 k-points) on 16 vCPUs (Intel Xeon), summing to 15 min.", "UppASD, classical Heisenberg Monte Carlo temperature scan with the model's ground state and spin waves (4 spins and 28 couplings per cell, supercells of some thousands of spins): 14 s on 16 vCPUs (Intel Xeon).", "Together these used 4.1 vCPU-hours."]}}